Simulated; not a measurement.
{"formula": "Na2PmYTe4", "space_group": "P2/m", "property": "Bader charges", "method": {"name": "r²SCAN+rVV10, with Bader's analysis of the density", "program": "our DFT code", "known_error": "In our tests on ten compounds of lanthanides with 4f in the core, our DFT code's charge on the lanthanide was 0.03 to 0.08 e higher than VASP's, and no other element's differed by more."}, "notes": ["A Bader charge is not an oxidation state: in a salt it's usually smaller, and in an alloy it also counts how the atoms share the space.", "Our own script averages the atoms' charges, and gives any maximum of the density on a bond between two like atoms of a non-metal or metalloid to those atoms.", "The values leave out spin–orbit coupling.", "The remaining notes are on the crystal's structure and ground state.", "Pm is calculated as trivalent, with its 4f electrons held in the core, so their moment and levels are left out. Its PAW file is pslibrary's, regenerated with an added f projector that was set by agreement with VASP.", "The gap in r²SCAN+rVV10 is typically 20 to 30% too narrow, by our tests.", "With spin–orbit coupling a gap in r²SCAN+rVV10 is usually too narrow, so it needn't be nearer the real one than the gap without.", "The ground state's values with spin–orbit coupling are our DFT code's without it, plus the changes that VASP finds in r²SCAN, since our DFT code can't add it with our PAW files that hold 4f electrons in the core."], "caution": "The crystal's structure or ground state is in some doubt; see the notes after the results.", "structure": {"cell": {"a": 7.694, "b": 4.445, "c": 7.863, "beta": 109.04}, "sites": [["Na", "1a", 0, 0, 0], ["Na", "1e", 0.5, 0.5, 0], ["Pm", "1f", 0, 0.5, 0.5], ["Y", "1g", 0.5, 0, 0.5], ["Te", "2m", 0.2516, 0, 0.7402], ["Te", "2n", 0.2592, 0.5, 0.2628]], "relaxed_in": "r²SCAN+rVV10", "starting_structure": "a calculated one from the Alexandria database"}, "values": {"mean_charges_e": {"Na": 0.86, "Pm": 1.77, "Y": 1.88, "Te": -1.34}, "mean_basin_volumes_Å3": {"Na": 10.1, "Pm": 20.4, "Y": 16.5, "Te": 49.2}}, "ground_state": {"method": "r²SCAN+rVV10", "program": "our DFT code", "energy_above_hull_meV_per_atom": 2, "magnetic_order_without_4f_moments": "none"}, "notes_on_the_results": {"notes": ["The remaining notes are on the crystal's structure and ground state.", "The ground state's band edges weren't searched for again with spin–orbit coupling, so its gap with that may be too wide."]}, "run_times": {"this_property": ["Our DFT code, r²SCAN+rVV10 single point with Bader charges (8 atoms, 144 k-points): 43 s on 4 vCPUs (Intel Xeon)."]}}